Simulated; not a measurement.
{"formula": "C17H12O5", "space_group": "P2_1", "property": "electric field gradients and quadrupole couplings", "method": {"name": "r²SCAN+rVV10", "program": "dft", "known_error": "In our tests on 74 crystals, 83 quadrupole couplings of various elements lay typically 10% from the measured ones, and within 25% four times in five, though small ones can be far off."}, "notes": ["The gradients are for atoms at rest. Vzz is the tensor's principal value of largest size. A coupling is the size of eQVzz/h, for the isotope's tabulated quadrupole moment Q (Stone, IAEA, INDC(NDS)-0833, 2021). A site's number counts its element's sites in the structure's order.", "Our tests had no ²H. Where water or a CH₃, NH₃ or NH₄ group turns, a measured coupling is an average, and can be far smaller.", "The remaining notes are on the crystal's structure and ground state.", "In a crystal of molecules, the gap in r²SCAN+rVV10 was typically 35 to 45% narrower than by G₀W₀ in our tests."], "caution": "Some of these results are doubtful; see the notes after them.", "values": {"sites": {"C1": {"Vzz_1e21_V_per_m2": 0.62, "asymmetry": 0.3}, "C2": {"Vzz_1e21_V_per_m2": -2.33, "asymmetry": 0.61}, "C3": {"Vzz_1e21_V_per_m2": 0.78, "asymmetry": 0.93}, "C4": {"Vzz_1e21_V_per_m2": -3.47, "asymmetry": 0.57}, "C5": {"Vzz_1e21_V_per_m2": -3.5, "asymmetry": 0.26}, "C6": {"Vzz_1e21_V_per_m2": 3.49, "asymmetry": 0.06}, "C7": {"Vzz_1e21_V_per_m2": 2.96, "asymmetry": 0.72}, "C8": {"Vzz_1e21_V_per_m2": 2.92, "asymmetry": 0.18}, "C9": {"Vzz_1e21_V_per_m2": 3.77, "asymmetry": 0.22}, "C10": {"Vzz_1e21_V_per_m2": 5.03, "asymmetry": 0.1}, "C11": {"Vzz_1e21_V_per_m2": 3.1, "asymmetry": 0.08}, "C12": {"Vzz_1e21_V_per_m2": 2.88, "asymmetry": 0.21}, "C13": {"Vzz_1e21_V_per_m2": 1.66, "asymmetry": 0.13}, "C14": {"Vzz_1e21_V_per_m2": -3.91, "asymmetry": 0.2}, "C15": {"Vzz_1e21_V_per_m2": -5.28, "asymmetry": 0.96}, "C16": {"Vzz_1e21_V_per_m2": 3.01, "asymmetry": 0.16}, "C17": {"Vzz_1e21_V_per_m2": 2.2, "asymmetry": 0.7}, "H1": {"Vzz_1e21_V_per_m2": 2.96, "asymmetry": 0.09, "isotope": "2H", "quadrupole_coupling_size_MHz": 0.204, "highest_NQR_line_MHz": 0.158}, "H2": {"Vzz_1e21_V_per_m2": 2.86, "asymmetry": 0.07, "isotope": "2H", "quadrupole_coupling_size_MHz": 0.197, "highest_NQR_line_MHz": 0.152}, "H3": {"Vzz_1e21_V_per_m2": 2.9, "asymmetry": 0.06, "isotope": "2H", "quadrupole_coupling_size_MHz": 0.2, "highest_NQR_line_MHz": 0.153}, "H4": {"Vzz_1e21_V_per_m2": 2.77, "asymmetry": 0.09, "isotope": "2H", "quadrupole_coupling_size_MHz": 0.192, "highest_NQR_line_MHz": 0.148}, "H5": {"Vzz_1e21_V_per_m2": 2.73, "asymmetry": 0.1, "isotope": "2H", "quadrupole_coupling_size_MHz": 0.189, "highest_NQR_line_MHz": 0.146}, "H6": {"Vzz_1e21_V_per_m2": 2.83, "asymmetry": 0.06, "isotope": "2H", "quadrupole_coupling_size_MHz": 0.195, "highest_NQR_line_MHz": 0.149}, "H7": {"Vzz_1e21_V_per_m2": 2.54, "asymmetry": 0.09, "isotope": "2H", "quadrupole_coupling_size_MHz": 0.176, "highest_NQR_line_MHz": 0.136}, "H8": {"Vzz_1e21_V_per_m2": 2.85, "asymmetry": 0.08, "isotope": "2H", "quadrupole_coupling_size_MHz": 0.197, "highest_NQR_line_MHz": 0.152}, "H9": {"Vzz_1e21_V_per_m2": 2.61, "asymmetry": 0.09, "isotope": "2H", "quadrupole_coupling_size_MHz": 0.18, "highest_NQR_line_MHz": 0.139}, "H10": {"Vzz_1e21_V_per_m2": 2.6, "asymmetry": 0.1, "isotope": "2H", "quadrupole_coupling_size_MHz": 0.18, "highest_NQR_line_MHz": 0.139}, "H11": {"Vzz_1e21_V_per_m2": 2.92, "asymmetry": 0.1, "isotope": "2H", "quadrupole_coupling_size_MHz": 0.202, "highest_NQR_line_MHz": 0.156}, "H12": {"Vzz_1e21_V_per_m2": 2.9, "asymmetry": 0.06, "isotope": "2H", "quadrupole_coupling_size_MHz": 0.2, "highest_NQR_line_MHz": 0.153}, "O1": {"Vzz_1e21_V_per_m2": 18.1, "asymmetry": 0.66, "Vzz_axis": "at 29° to its shortest bond (to C)", "isotope": "17O", "quadrupole_coupling_size_MHz": 11.2, "highest_NQR_line_MHz": 3.13}, "O2": {"Vzz_1e21_V_per_m2": -17.1, "asymmetry": 0.11, "Vzz_axis": "at 88° to its shortest bond (to C)", "isotope": "17O", "quadrupole_coupling_size_MHz": 10.6, "highest_NQR_line_MHz": 3.17}, "O3": {"Vzz_1e21_V_per_m2": 15.8, "asymmetry": 0.23, "Vzz_axis": "at 32° to its shortest bond (to C)", "isotope": "17O", "quadrupole_coupling_size_MHz": 9.75, "highest_NQR_line_MHz": 2.89}, "O4": {"Vzz_1e21_V_per_m2": 16.5, "asymmetry": 0.89, "Vzz_axis": "at 37° to its shortest bond (to C)", "isotope": "17O", "quadrupole_coupling_size_MHz": 10.2, "highest_NQR_line_MHz": 2.75}, "O5": {"Vzz_1e21_V_per_m2": 17.7, "asymmetry": 0.95, "Vzz_axis": "at 36° to its shortest bond (to C)", "isotope": "17O", "quadrupole_coupling_size_MHz": 11.0, "highest_NQR_line_MHz": 2.93}}}, "structure": {"cell": {"a": 5.156, "b": 19.329, "c": 6.603, "beta": 108.4}, "sites": [["C", "2a", 0.0128, 0, 0.4529], ["C", "2a", 0.0717, 0.8701, 0.6754], ["C", "2a", 0.0809, 0.4257, 0.2735], ["C", "2a", 0.108, 0.488, 0.3886], ["C", "2a", 0.1647, 0.9462, 0.4151], ["C", "2a", 0.1301, 0.2144, 0.8229], ["C", "2a", 0.1922, 0.8826, 0.5197], ["C", "2a", 0.1713, 0.1622, 0.9753], ["C", "2a", 0.2067, 0.4211, 0.1039], ["C", "2a", 0.3013, 0.7623, 0.7885], ["C", "2a", 0.2583, 0.21, 0.6669], ["C", "2a", 0.3348, 0.1058, 0.9705], ["C", "2a", 0.3523, 0.482, 0.0764], ["C", "2a", 0.3777, 0.5391, 0.1996], ["C", "2a", 0.4073, 0.8758, 0.2739], ["C", "2a", 0.4234, 0.1536, 0.6612], ["C", "2a", 0.4616, 0.1005, 0.8117], ["H", "2a", 0.0114, 0.5489, 0.6303], ["H", "2a", 0.007, 0.2591, 0.8304], ["H", "2a", 0.0767, 0.1658, 0.1001], ["H", "2a", 0.3032, 0.7264, 0.9157], ["H", "2a", 0.2633, 0.7345, 0.6381], ["H", "2a", 0.2319, 0.2506, 0.5488], ["H", "2a", 0.2926, 0.8518, 0.1225], ["H", "2a", 0.3621, 0.0656, 0.0898], ["H", "2a", 0.3739, 0.3771, 0.7016], ["H", "2a", 0.496, 0.7896, 0.8302], ["H", "2a", 0.4516, 0.48, 0.9552], ["H", "2a", 0.4776, 0.6504, 0.4607], ["O", "2a", 0.0813, 0.8095, 0.7779], ["O", "2a", 0.1942, 0.3697, -0.0113], ["O", "2a", 0.2576, 0.5424, 0.3541], ["O", "2a", 0.3089, 0.9457, 0.2764], ["O", "2a", 0.3525, 0.8397, 0.4453]], "relaxed_in": "r²SCAN+rVV10", "starting_structure": "a measured one from the Crystallography Open Database"}, "ground_state": {"method": "r²SCAN+rVV10", "program": "dft", "energy_above_hull_meV_per_atom": 285, "magnetic_order": "none"}, "notes_on_the_results": {"notes": ["By Löwdin's projections, O1's p orbital along the axis of Vzz holds 1.24 electrons, and the two across it 1.73 each on average; O2's p orbital along the axis of Vzz holds 1.86 electrons, and the two across it 1.47 each on average; O5's p orbital along the axis of Vzz holds 1.25 electrons, and the two across it 1.73 each on average. These counts move charge from anions to cations, so they compare only between sites with like neighbours, and to about 0.03 electron. In our tests such counts followed large changes of a gradient, but not always those of about 10%.", "Where the asymmetry is near 1, Vzz's sign and axis say little.", "The remaining notes are on the crystal's structure and ground state.", "Its volume ends 8% smaller than in the measured structure from which it began. The calculation leaves out thermal and zero-point expansion."]}, "run_times": {"this_property": ["r²SCAN+rVV10 single point with electric field gradients (68 atoms, 60 k-points): 22 s on 16 vCPUs (AMD EPYC).", "r²SCAN+rVV10 single point (68 atoms, 60 k-points): 78 s on 16 vCPUs (Intel Xeon).", "Together these used 27 vCPU-minutes."]}}